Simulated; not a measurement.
{"formula": "Ca2CdSb2", "space_group": "Cmc2_1", "property": "relaxed structure and formation energy", "method": {"name": "r²SCAN+rVV10", "program": "dft"}, "notes": ["A learned potential took the relaxation's first steps, and DFT finished it. No distortion of lower symmetry was looked for, except any that an order of spins or orbitals brings, so the crystal may be unstable against one.", "The values with spin–orbit coupling rest on a further run, with no atom moved. All the others leave it out.", "The hull is built from a list of measured and predicted phases of these elements, in the same method. Most of those were relaxed by a learned potential and then loosely by DFT, which in a few left the potential's cell as it was.", "A label such as Ca1 counts that element's sites, in the structure's order.", "The formation energy is relative to fcc Ca, hcp Cd and rhombohedral Sb.", "Without spin–orbit coupling, a narrow gap in r²SCAN+rVV10 of a compound of Sb, Te, Hg or Tl can be too wide as well as too narrow.", "With spin–orbit coupling a gap in r²SCAN+rVV10 is usually too narrow, so it needn't be nearer the real one than the gap without."], "caution": "Some of these results are doubtful; see the notes after them.", "structure": {"cell": {"a": 4.619, "b": 17.438, "c": 7.27}, "sites": [["Ca", "4a", 0, 0.0228, 0], ["Ca", "4a", 0, 0.1979, 0.3152], ["Cd", "4a", 0, 0.4017, 0.1719], ["Sb", "4a", 0, 0.1786, 0.7859], ["Sb", "4a", 0, 0.4327, 0.7797]], "relaxed_in": "r²SCAN+rVV10", "before_relaxation": {"source": "a calculated one from the Open Quantum Materials Database", "space_group": "Cmc2_1", "cell": {"a": 4.649, "b": 17.541, "c": 7.377}, "sites": [["Ca", "4a", 0, 0.0242, 0], ["Ca", "4a", 0, 0.1978, 0.3296], ["Cd", "4a", 0, 0.4015, 0.171], ["Sb", "4a", 0, 0.1796, 0.7867], ["Sb", "4a", 0, 0.4323, 0.7804]]}}, "values": {"formation_energy_eV_per_atom": -0.959, "energy_above_hull_meV_per_atom": 0, "cohesive_energy_eV_per_atom": 3.23, "band_gap_eV": 0.56, "gap_is_direct": false, "least_direct_gap_eV": 0.82, "density_g_per_cm3": 4.95, "volume_Å3_per_atom": 29.28, "magnetic_order": "none", "formation_energy_with_spin_orbit_eV_per_atom": -0.959, "band_gap_with_spin_orbit_eV": 0.43, "least_direct_gap_with_spin_orbit_eV": 0.68, "dimensions_of_bonding": 3, "is_polar": true, "nearest_neighbours_Å": {"Cd–Sb": 2.82, "Ca–Sb": 3.13}, "neighbours": {"Ca1": "5 Sb (1 at 3.13, 2 at 3.17 and 2 at 3.22 Å), 4 Cd (2 at 3.37 and 2 at 3.57 Å) and 3 Ca (2 at 3.72 and 1 at 3.82 Å)", "Ca2": "6 Sb (5 at 3.17 to 3.44 and 1 at 3.86 Å), 3 Cd (1 at 3.70 and 2 at 3.88 Å) and 1 Ca at 3.82 Å", "Cd": "4 Sb (2 at 2.82, 1 at 2.90 and 1 at 2.99 Å) and 5 Ca (2 at 3.37, 2 at 3.57 and 1 at 3.70 Å)", "Sb1": "2 Cd at 2.82 Å (110° apart) and 5 Ca (4 at 3.13 to 3.44 and 1 at 3.86 Å) [1 more Ca at 4.08 Å]", "Sb2": "2 Cd at 2.90 and 2.99 Å and 6 Ca (2 at 3.17, 2 at 3.22 and 2 at 3.25 Å)"}, "lowest_mixture_of_other_formulas": [{"formula": "Ca11CdSb9", "space_group": "Iba2", "share_of_atoms": 0.646, "formation_energy_eV_per_atom": -1.154, "structure_is_by_analogy": true}, {"formula": "CaCd2Sb2", "space_group": "P-3m1", "share_of_atoms": 0.308, "formation_energy_eV_per_atom": -0.578, "structure_is_from": "the Materials Project"}, {"formula": "Cd", "share_of_atoms": 0.046}], "energy_above_that_mixture_meV_per_atom": -36}, "measured": ["Measured on Ca2CdSb2 (Pnma): volume 29.25 Å³/atom (120 K, diffraction)."], "notes_on_the_results": {"notes": ["With a gap as narrow as this crystal's, r²SCAN+rVV10 can put the wrong valley lowest, as it does in Ge.", "Another structure of this formula, a measured one (COD 4109271) in space group Pnma, lies 1 meV per atom below the crystal, which counts as a tie, and has nearly the same volume.", "The relaxed crystal is itself among the listed phases, one built by analogy with a form of Ca₂CdAs₂.", "No moments survive from a start with parallel spins.", "The band gap is indirect, from Γ to the zone-boundary point k = (0, 1, 0). The least direct gap lies at Γ. Here k is in the reciprocal axes of the conventional cell."], "on_the_method": {"known_error": "On compounds with a large volume per atom in our tests, it missed measured formation enthalpies by 0.06 eV per atom and volumes by 1.7% on average. Its competing phases and elements may have used any of our builds. Put on one zero, their energies agreed within 0.13 meV per atom in nine of ten, but about one magnetic run in fifty ended in another state."}}, "run_times": {"relaxation_and_ground_state": ["The learned potential PET-MAD, first guess at the structure, which DFT may not use (10 atoms): 13 s on 4 vCPUs (AMD EPYC).", "r²SCAN+rVV10 single point, 4 runs (10 atoms): from 15 s (48 k-points) to 52 s (192 k-points) on 4 vCPUs (Intel Xeon), summing to 2.2 min.", "r²SCAN+rVV10 relaxation (10 atoms, 60 k-points, 6 steps): 18 s on 16 vCPUs (Intel Xeon).", "r²SCAN+rVV10 single point with band energies (10 atoms, 120 k-points, bands at 102 k-points): 23 s on 16 vCPUs (Intel Xeon).", "r²SCAN+rVV10 single point with band energies (10 atoms, 120 k-points, bands at 23 k-points): 48 s on 4 vCPUs (Intel Xeon).", "r²SCAN+rVV10+SOC single point with band energies, 2 runs (10 atoms, 48 k-points): 43 s (with a search for the band edges over many further k-points) and 51 s (bands at 11 k-points) on 16 vCPUs (Intel Xeon).", "Together these used 49 vCPU-minutes."]}}